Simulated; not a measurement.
{"formula": "Y2Ir2ZnAl", "space_group": "Ibam", "property": "electric field gradients and quadrupole couplings", "method": {"name": "r²SCAN", "program": "dft", "known_error": "These runs use's own PAW data, which differ from the ground state's."}, "notes": ["The gradients are for atoms at rest. Vzz is the tensor's principal value of largest size. A coupling is the size of eQVzz/h, for the isotope's tabulated quadrupole moment Q (Stone, IAEA, INDC(NDS)-0833, 2021).", "Spin–orbit coupling is left out, which can move the gradients at and beside Ir. In our tests it moved some heavy elements' by next to nothing, and Bi's in Bi₂Se₃ by over half."], "caution": "Some of these results are doubtful; see the notes after them.", "values": {"sites": {"Y": {"Vzz_1e21_V_per_m2": 2.56, "asymmetry": 0.09}, "Ir": {"Vzz_1e21_V_per_m2": -10.0, "asymmetry": 0.23, "Vzz_axis": "at 48° to its shortest bond (to Al)", "isotope": "191Ir", "quadrupole_coupling_size_MHz": 198, "highest_NQR_line_MHz": 99.7}, "Zn": {"Vzz_1e21_V_per_m2": 2.13, "asymmetry": 0.99, "isotope": "67Zn", "quadrupole_coupling_size_MHz": 6.3, "highest_NQR_line_MHz": 1.67}, "Al": {"Vzz_1e21_V_per_m2": -1.28, "asymmetry": 0.76, "isotope": "27Al", "quadrupole_coupling_size_MHz": 4.54, "highest_NQR_line_MHz": 1.25}}}, "structure": {"cell": {"a": 5.711, "b": 14.11, "c": 5.751}, "sites": [["Y", "8j", 0.2361, 0.1719, 0], ["Ir", "8j", 0.2324, 0.3861, 0], ["Zn", "4a", 0, 0, 0.25], ["Al", "4b", 0.5, 0, 0.25]], "relaxed_in": "r²SCAN", "starting_structure": "a calculated one from the Alexandria database"}, "ground_state": {"method": "r²SCAN", "program": "dft", "energy_above_hull_meV_per_atom": 45, "magnetic_order": "none"}, "notes_on_the_results": {"notes": ["By Löwdin's projections in the DFT code, Ir's d orbitals hold 8.31 electrons, and dxy + dx²−y² − (dxz + dyz)/2 − dz² is −0.01, with z along the axis of Vzz. These counts move charge from anions to cations, so they compare only between sites with like neighbours, and to about 0.03 electron. A positive imbalance makes Vzz more positive, but uneven p orbitals, which aren't counted, often outweigh it.", "The gradient at Ir is less sure than the known error says.", "At Y, Zn and Al, a coarser mesh of k-points may change the gradient by up to a quarter, or by 0.04 × 10²¹ V/m² where it is small.", "Where the asymmetry is near 1, Vzz's sign and axis say little."]}, "run_times": {"this_property": ["r²SCAN single point with electric field gradients (12 atoms, 864 k-points): 1.9 min on 4 vCPUs (Intel Xeon).", "r²SCAN single point with electric field gradients on a coarser k-mesh as a check (12 atoms, 432 k-points): 21 s on 4 vCPUs (Intel Xeon).", "r²SCAN single point (12 atoms, 432 k-points): 14 s on 16 vCPUs (AMD EPYC).", "Together these used 13 vCPU-minutes."]}}